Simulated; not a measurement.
{"formula": "Sr4Mg", "space_group": "I4/m", "property": "plasma frequency and Fermi velocity", "method": {"name": "r²SCAN", "program": "The DFT code and BoltzTraP2 26.3.1", "known_error": "In our tests on 28 metals, its plasma frequencies missed the measured ones by 13% in the median and were mostly too high, most of all in the magnets Fe and FeSn, at 1.7 and 2.6 times the measured."}, "notes": ["BoltzTraP2 interpolated the bands from 574 irreducible k-points. The sums over the Fermi surface are at 300 K, without spin–orbit coupling, averaged over magnetic domains. The plasma frequency is Drude's, unscreened. All electrons are taken to have one mean free path λ, which isn't calculated. Correlations that make electrons heavier are left out.", "These are the figures of the magnetic order that is given, and can change much with that order."], "caution": "The crystal's structure or ground state is in some doubt; see the notes after the results.", "structure": {"cell": {"a": 10.673, "c": 4.318}, "sites": [["Sr", "8h", 0.2323, 0.4233, 0], ["Mg", "2a", 0, 0, 0]], "relaxed_in": "r²SCAN", "starting_structure": "a calculated one from the Alexandria database"}, "values": {"plasma_frequency_eV": 2.43, "rms_fermi_velocity_1e5_m_per_s": 3.19, "resistivity_times_mean_free_path_1e-16_ohm_m2": 30.3, "lowest_plasma_frequency_eV": 2.31, "highest_plasma_frequency_eV": 2.66, "resistivity_times_mean_free_path_along_best_axis_1e-16_ohm_m2": 25.8, "resistivity_times_mean_free_path_along_worst_axis_1e-16_ohm_m2": 33.2}, "ground_state": {"method": "r²SCAN", "program": "dft", "energy_above_hull_meV_per_atom": null, "magnetic_order": "antiferromagnetic"}, "notes_on_the_results": {"notes": ["The plasma frequency is 2.31 eV in the ab plane and 2.66 along c, with a root mean square of 2.43. On their own k-mesh, these sums have 1.09 states per eV and atom at the Fermi level.", "The resistivity times λ is 33.2 × 10⁻¹⁶ Ω m² in the ab plane and 25.8 along c, with a harmonic mean of 30.3.", "The remaining notes are on the crystal's structure and ground state.", "The spin density's absolute value adds up to 1.59 μB per formula unit, and the moments within atomic spheres, without their signs, to 0.03. Before it's relaxed, this state lies 8.7 meV per atom below the one without spin. DFT often gives a metal weak moments that the real one lacks, so this one's may not be real.", "In its magnetic order, a distortion strains the crystal by up to 0.3% and shifts atoms by up to 0.01 Å, which is averaged out in the structure that is given.", "The energy above the hull has no value, since the competing phases weren't searched for spins that no one atom holds, which could lower them too. Another structure of this formula, one from Alexandria in space group I4/mmm, lies 15 meV per atom below the crystal's state without spin."]}, "run_times": {"this_property": ["r²SCAN single point with band energies, 5 runs (5 atoms, 375 k-points, spin-polarised): from 4.1 min (bands at 574 k-points) to 16 min (bands at 320 k-points) on 4 vCPUs (Intel Xeon), summing to 48 min.", "BoltzTraP2, band interpolation and Boltzmann transport, 3 runs (5 atoms, 12 bands): from 4 s (95 irreducible k-points) to 5 s (574 irreducible k-points) on 4 vCPUs (AMD EPYC), summing to 13 s.", "Together these used 3.2 vCPU-hours."]}}